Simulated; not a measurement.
{"formula": "Au2Sb3Xe2F19", "space_group": "P-1", "property": "relaxed structure and formation energy", "method": {"name": "r²SCAN+rVV10", "program": "dft", "known_error": "On crystals of molecules or chains in our tests, it missed measured formation enthalpies by 0.07 eV per atom and volumes by 3% on average; but in 131 F-rich crystals, r²SCAN+rVV10, mostly without a U, made every volume smaller than the measured one, by 6% on average. Its competing phases and elements may have used any of our builds. Put on one zero, their energies agreed within 0.13 meV per atom in nine of ten, but about one magnetic run in fifty ended in another state."}, "notes": ["The values with spin–orbit coupling rest on a further run, with no atom moved. All the others leave it out.", "The hull is built from a list of measured and predicted phases of these elements, in the same method. Most of those were relaxed by a learned potential and then loosely by DFT, which in a few left the potential's cell as it was.", "In our tests the cohesive energies of 22 transition metals missed by 0.4 eV per atom on average, and a compound carries its elements' errors in proportion.", "A label such as Sb1 counts that element's sites, in the structure's order.", "Our list of phases has no other structure of this formula, so none was compared."], "caution": "Some of these results are doubtful; see the notes after them.", "structure": {"cell": {"a": 6.37, "b": 8.586, "c": 9.074, "alpha": 98.62, "beta": 100.2, "gamma": 112.44}, "sites": [["Au", "2i", 0.0332, 0.7168, 0.6507], ["Sb", "1a", 0, 0, 0], ["Sb", "2i", 0.4729, 0.247, 0.6165], ["Xe", "2i", 0.2537, 0.6197, 0.8656], ["F", "1g", 0, 0.5, 0.5], ["F", "2i", 0.0311, 0.9523, 0.7898], ["F", "2i", 0.1419, 0.2413, 0.0206], ["F", "2i", 0.1577, 0.2408, 0.5479], ["F", "2i", 0.2269, 0.7442, 0.3121], ["F", "2i", 0.2941, 0.0003, 0.0738], ["F", "2i", 0.321, 0.004, 0.5822], ["F", "2i", 0.4006, 0.5081, 0.3487], ["F", "2i", 0.4249, 0.273, 0.816], ["F", "2i", 0.4886, 0.2297, 0.4101]], "relaxed_in": "r²SCAN+rVV10", "before_relaxation": {"source": "a calculated one from the Materials Project", "space_group": "P-1", "cell": {"a": 6.879, "b": 8.885, "c": 9.557, "alpha": 99.38, "beta": 101.39, "gamma": 112.68}, "sites": [["Au", "2i", 0.0207, 0.7107, 0.6482], ["Sb", "1a", 0, 0, 0], ["Sb", "2i", 0.4688, 0.2499, 0.619], ["Xe", "2i", 0.2506, 0.628, 0.8598], ["F", "1g", 0, 0.5, 0.5], ["F", "2i", 0.0218, 0.9358, 0.7963], ["F", "2i", 0.132, 0.2346, 0.0079], ["F", "2i", 0.1758, 0.253, 0.5409], ["F", "2i", 0.2526, 0.7475, 0.3037], ["F", "2i", 0.2827, 0.0089, 0.0746], ["F", "2i", 0.3094, 0.0114, 0.5865], ["F", "2i", 0.3952, 0.5079, 0.3469], ["F", "2i", 0.4213, 0.2838, 0.8102], ["F", "2i", 0.4928, 0.2249, 0.4224]]}}, "values": {"formation_energy_eV_per_atom": -1.968, "energy_above_hull_meV_per_atom": 1, "cohesive_energy_eV_per_atom": 3.23, "band_gap_eV": 0.98, "gap_is_direct": false, "least_direct_gap_eV": 1.04, "density_g_per_cm3": 5.24, "volume_Å3_per_atom": 16.86, "magnetic_order": "none", "formation_energy_with_spin_orbit_eV_per_atom": -1.965, "band_gap_with_spin_orbit_eV": 0.96, "least_direct_gap_with_spin_orbit_eV": 1.02, "dimensions_of_bonding": 1, "is_polar": false, "nearest_neighbours_Å": {"Sb–F": 1.87, "Au–F": 2.05, "Au–Xe": 2.62}, "neighbours": {"Au": "5 F (3 at 2.05 to 2.22 and 2 at 2.69 to 2.70 Å) and 1 Xe at 2.62 Å [AuF₃Xe square, uneven bonds, angles 85 to 101°; 1 more F at 3.07 Å]", "Sb1 and Sb2": "6 F at 1.87 to 1.97 Å [SbF₆ octahedron, angles 86 to 94°]", "Xe": "1 Au at 2.62 Å", "F1": "2 Au at 2.05 Å (180° apart)", "F2 and F4": "1 Sb at 1.95 to 1.97 Å and 1 Au at 2.15 to 2.22 Å (Sb–F–Au 130 to 136°)", "F3, F5, F6, F9 and F10": "1 Sb at 1.87 to 1.88 Å", "F7 and F8": "1 Sb at 1.88 to 1.89 Å and 1 Au at 2.69 to 2.70 Å (Sb–F–Au 129 to 151°)"}, "shortest_distances_of_other_pairs_Å": {"Au–Sb": 3.78}, "lowest_mixture_of_other_formulas": [{"formula": "AuSb2Xe2F12", "space_group": "P-1", "share_of_atoms": 0.654, "formation_energy_eV_per_atom": -1.958, "structure_is_from": "the Materials Project"}, {"formula": "Au3Sb3F22", "space_group": "Pc", "share_of_atoms": 0.269, "formation_energy_eV_per_atom": -1.976, "structure_is_from": "the Materials Project"}, {"formula": "AuSb2F12", "space_group": "P-1", "share_of_atoms": 0.072, "formation_energy_eV_per_atom": -2.173, "structure_is_by_analogy": true}, {"formula": "Au", "share_of_atoms": 0.005}], "energy_above_that_mixture_meV_per_atom": 1}, "notes_on_the_results": {"notes": ["DFT reaches this structure both by itself and after a learned potential has taken the relaxation's first steps. No distortion of lower symmetry was looked for, except any that an order of spins or orbitals brings, so the crystal may be unstable against one.", "Through its 5 F, Au shares corners with 1 Au (Au–F–Au 180°) and 4 Sb. Through its 6 F, Sb1 shares corners with 2 Au. Through its 6 F, Sb2 shares corners with 3 Au. That count leaves out Xe.", "The strongest bonds, judged by their lengths, form chains, and the shortest contact between those is Au–F at 2.69 Å.", "The formation energy is relative to fcc Au, rhombohedral Sb, Xe atoms and F₂ molecules.", "No moments survive from a start with parallel spins.", "The band gap is indirect, from a point near k = (0.17, 0.13, 0.33) to the zone-boundary point k = (−0.5, 0.5, 0.5). The least direct gap lies at a point near k = (0.31, 0.25, 0.17). Here k is in the reciprocal axes of the conventional cell.", "In our tests on compounds of Rh, Ir, Pd, Pt or Au with oxygen or a halogen, so narrow a gap in r²SCAN+rVV10 was typically 45 to 65% narrower than HSE06's, which may itself be too wide."]}, "run_times": {"relaxation_and_ground_state": ["The learned potential PET-MAD, first guess at the structure, which DFT may not use (26 atoms): 16 s on 4 vCPUs (Intel Xeon).", "r²SCAN+rVV10 single point, 5 runs (26 atoms): from 11 s (36 k-points) to 20 s (96 k-points) on 16 vCPUs (AMD EPYC), summing to 80 s.", "r²SCAN+rVV10 relaxation, 4 runs (26 atoms): from 13 s (24 k-points, 3 steps) to 35 s (48 k-points, 9 steps) on 16 vCPUs (AMD EPYC), summing to 1.8 min.", "r²SCAN+rVV10 single point with band energies, 2 runs (26 atoms, 60 k-points): 32 s (bands at 180 k-points) and 34 s (bands at 106 k-points) on 16 vCPUs (AMD EPYC).", "r²SCAN+rVV10+SOC single point with band energies (26 atoms, 36 k-points, bands at 14 k-points): 47 s on 16 vCPUs (AMD EPYC).", "Together these used 81 vCPU-minutes."]}}